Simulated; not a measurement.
{"material": "Pt₇Cu on AlSb(110)", "family": "metallic compounds on III–V and II–VI semiconductors", "design": {"semiconductor": "AlSb", "face": "(110)", "contact": "Pt7Cu"}, "name": "Pt₇Cu on AlSb(110)", "semiconductor": "AlSb", "semiconductor_face": "(110)", "contact": "Pt7Cu", "contact_structure": "relaxed from COD 9017665", "contact_space_group": "Fm-3m", "spin": "none, so any magnetic order is left out", "terminating_element": null, "segregated_element": null, "method": "Periodic cells of alternating semiconductor and contact, each with two interfaces and its own orientation of the contact, which takes the strain. The learned potential PET-MAD chose each cell's endings and arrangement. Our DFT code then relaxed all but the semiconductor's middle in r²SCAN (PAW, 480 eV). A barrier joins r²SCAN's Fermi level to the bulk's HSE06 band edges through the electrostatic potential in that middle, with spin–orbit coupling in the valence edge. It and the interface energy are means of the cell's two interfaces. The interface energy is against the bulk semiconductor and the strained contact, whose strain energy is the learned potential's, at the chemical potentials given, which are in the middle of any range that is left free, and against the pure element for any added atoms. That with no reservoir has each cell at the potentials that favour it least, of those that the two crystals allow. A relaxation has settled once its forces are under 0.12 eV/Å and the next step promises under 0.03 eV, or once they are under 0.35 eV/Å and two steps have gained under 0.03 eV.", "check_against_measurements": {"summary": "This method failed its comparison with measurements on such contacts. Against 47 published barriers of cleanly laid contacts on III–V crystals, nearly all pure metals and two on an antimony-covered face, it was 0.30 eV off (root mean square), and 0.19 eV too low on average. The difference between two contacts on one crystal was 0.22 eV off, which is worse than the 0.17 eV of predicting none, though the difference between two semiconductors under one metal did beat that. These compounds, the ordered alloys and interface energies are unchecked. So these values are this method's, and aren't known to be a real contact's.", "properties": {}}, "notes": ["every interface is clean and at 0 K; the search lets the outer 3 to 4 Å of each crystal mix, which for a reactive metal can take up most or all of the contact, as that may be only 11 Å thick", "the search is short and can miss the lowest arrangement, and the barriers have no image lowering or band bending", "the k-mesh is shifted to leave out the zone's centre, so states at a band's very edge aren't sampled; a negative barrier means that the Fermi level lies in the band, and its size is rough", "VASP supplied the band edges' small steps from the k-mesh to the true extrema, and the spin–orbit shift"], "caution": "Some of these results are doubtful; see the notes after them.", "electron_barrier_eV": 0.95, "hole_barrier_eV": 0.62, "hse06_band_gap_eV": 1.57, "interface_energy_J_per_m2": -2.42, "interface_energy_with_no_reservoir_J_per_m2": -2.27, "values_are": "means over the cells", "cells_without_a_result": 0, "barrier_standard_error_eV": 0.14, "barrier_standard_error_is": "from the 0.14 eV by which such a contact's cells usually scatter", "chemical_potentials_against_the_elements_eV": {"Al": -0.27, "Sb": -0.27, "Pt": -0.05, "Cu": -0.36}, "cells": [{"contact_face": "(110)", "contact_strains_percent": [-3.0, -3.0], "area_angstrom2": 81.0, "formula": "Al40Cu10Pt73Sb35", "electron_barrier_eV": 0.95, "hole_barrier_eV": 0.62, "interface_energy_J_per_m2": -2.42, "depth_of_the_deepest_atom_whose_bonding_differs_from_the_bulks_angstrom": 6.6, "k_mesh": [4, 4, 1], "largest_force_eV_per_angstrom": 0.112, "relaxation_settled": true, "thickest_mixed_layer_angstrom": 8.5, "contact_atoms": 83, "contact_atoms_over_3.6_angstrom_from_the_semiconductors": 22, "structure_from_the_learned_potential": {"lattice_angstrom": [[4.37, 6.18, 0.0], [-8.74, 6.18, 0.0], [-3.503, -1.554, 39.674]], "species": ["Pt", "Pt", "Pt", "Pt", "Pt", "Pt", "Pt", "Pt", "Al", "Al", "Al", "Cu", "Pt", "Pt", "Pt", "Pt", "Cu", "Pt", "Pt", "Pt", "Pt", "Al", "Sb", "Pt", "Sb", "Al", "Pt", "Al", "Sb", "Pt", "Sb", "Pt", "Pt", "Pt", "Al", "Pt", "Sb", "Al", "Pt", "Al", "Sb", "Sb", "Al", "Al", "Al", "Sb", "Sb", "Sb", "Al", "Al", "Al", "Sb", "Sb", "Sb", "Al", "Al", "Al", "Sb", "Sb", "Sb", "Al", "Al", "Al", "Sb", "Sb", "Sb", "Al", "Al", "Al", "Sb", "Sb", "Sb", "Al", "Al", "Al", "Sb", "Sb", "Sb", "Sb", "Sb", "Al", "Al", "Sb", "Al", "Pt", "Pt", "Sb", "Cu", "Sb", "Pt", "Sb", "Sb", "Al", "Pt", "Al", "Pt", "Pt", "Cu", "Al", "Al", "Pt", "Sb", "Sb", "Sb", "Al", "Pt", "Pt", "Pt", "Pt", "Pt", "Al", "Pt", "Pt", "Pt", "Pt", "Al", "Al", "Al", "Pt", "Pt", "Pt", "Pt", "Pt", "Cu", "Cu", "Al", "Pt", "Pt", "Pt", "Pt", "Pt", "Pt", "Pt", "Pt", "Pt", "Cu", "Pt", "Cu", "Pt", "Pt", "Pt", "Pt", "Pt", "Pt", "Pt", "Pt", "Pt", "Pt", "Pt", "Pt", "Pt", "Cu", "Pt", "Cu", "Pt", "Pt", "Pt", "Pt"], "cartesian_positions_angstrom": [[1.452, 3.45, -15.076], [3.579, 6.472, -15.059], [-0.755, 9.626, -15.028], [-2.942, 6.506, -15.032], [-2.974, 11.083, -14.996], [-0.78, 4.897, -15.023], [-5.088, 8.045, -14.997], [1.475, 8.111, -14.944], [-0.688, 2.593, -13.948], [-2.989, 4.268, -13.914], [-5.139, 10.305, -13.806], [-0.713, 7.229, -13.69], [-7.378, 7.188, -13.626], [1.446, 5.802, -13.465], [-2.773, 8.732, -13.411], [-4.96, 5.649, -13.283], [-3.11, 11.133, -12.339], [1.099, 3.309, -12.297], [-1.173, 5.052, -12.253], [-5.156, 8.14, -12.194], [-2.549, 2.328, -12.15], [-3.041, 6.738, -11.901], [-0.802, 9.575, -11.885], [3.164, 4.822, -11.399], [-0.18, 1.041, -11.385], [0.69, 6.509, -11.173], [-5.7, 5.707, -10.519], [-6.343, 8.739, -10.141], [-1.625, 3.595, -9.993], [0.872, 4.49, -9.816], [-3.545, 10.434, -9.731], [-1.504, 6.271, -9.622], [-4.014, 7.775, -9.591], [0.333, 8.678, -9.526], [-3.779, 5.247, -9.055], [0.254, 1.936, -8.783], [-1.865, 8.294, -7.997], [0.354, 5.77, -7.876], [-5.772, 4.939, -7.742], [-8.316, 5.946, -7.72], [2.18, 7.711, -7.61], [-6.033, 7.631, -7.58], [-2.185, 9.27, -5.463], [-6.555, 9.27, -5.463], [-2.185, 3.09, -5.463], [-4.37, 4.635, -5.463], [-4.37, 10.816, -5.463], [0.0, 4.635, -5.463], [-4.37, 6.18, -3.278], [-4.37, 12.361, -3.278], [0.0, 6.18, -3.278], [-2.185, 7.725, -3.278], [-6.555, 7.725, -3.278], [2.185, 7.725, -3.278], [-2.185, 9.27, -1.092], [-6.555, 9.27, -1.092], [-2.185, 3.09, -1.092], [-4.37, 4.635, -1.092], [-4.37, 10.816, -1.092], [0.0, 4.635, -1.092], [-4.37, 6.18, 1.092], [-8.74, 6.18, 1.092], [0.0, 6.18, 1.092], [-2.185, 7.725, 1.092], [-6.555, 7.725, 1.092], [2.185, 7.725, 1.092], [-2.185, 9.27, 3.278], [-6.555, 9.27, 3.278], [-2.185, 3.09, 3.278], [-4.37, 4.635, 3.278], [-4.37, 10.816, 3.278], [0.0, 4.635, 3.278], [-4.37, 6.18, 5.463], [-8.74, 6.18, 5.463], [0.0, 6.18, 5.463], [-2.185, 7.725, 5.463], [-6.555, 7.725, 5.463], [2.185, 7.725, 5.463], [-4.377, 4.455, 7.558], [-4.194, 10.878, 7.649], [-1.918, 3.118, 7.677], [-6.456, 9.272, 7.677], [0.186, 4.792, 7.713], [-2.178, 9.003, 7.788], [-4.417, 8.53, 9.059], [-0.506, 2.754, 9.797], [-5.186, 6.047, 9.839], [-6.864, 8.059, 9.847], [3.969, 6.338, 9.946], [1.39, 4.687, 10.142], [-2.187, 7.313, 10.199], [-3.022, 2.915, 10.3], [-5.228, 9.82, 10.953], [0.257, 6.994, 11.473], [-0.929, 4.686, 11.629], [-3.475, 5.157, 11.688], [-2.991, 9.173, 11.865], [1.215, 2.951, 12.093], [2.12, 5.586, 12.261], [-0.532, 9.241, 12.427], [-5.251, 9.919, 13.428], [-4.075, 7.333, 13.46], [-7.434, 5.372, 13.451], [-0.792, 2.167, 13.809], [-0.221, 6.574, 13.874], [-1.9, 4.592, 13.972], [-4.759, 4.816, 14.202], [-6.954, 7.958, 14.315], [-1.809, 8.508, 14.46], [2.25, 5.968, 14.549], [2.241, 3.709, 15.859], [0.024, 5.16, 15.894], [-4.541, 8.277, 15.898], [-8.366, 6.218, 15.914], [-2.156, 1.929, 16.038], [-2.17, 6.496, 16.025], [-4.166, 3.278, 16.074], [-6.487, 4.728, 16.095], [-4.376, 5.743, 16.983], [-2.037, 8.734, 17.226], [0.25, 2.634, 17.095], [-2.078, 4.26, 17.271], [2.334, 5.703, 17.352], [0.144, 7.239, 17.474], [-4.256, 10.322, 17.452], [-6.451, 7.289, 17.399], [-4.283, 7.966, 18.724], [-6.427, 4.979, 18.712], [2.296, 3.356, 18.705], [-4.249, 3.436, 18.715], [0.122, 4.893, 18.795], [-2.011, 1.911, 18.818], [-2.094, 6.467, 18.776], [0.147, 0.363, 18.735], [2.302, 5.725, 20.248], [-4.274, 5.704, 20.166], [-2.056, 8.803, 20.205], [0.14, 2.626, 20.202], [-6.445, 7.269, 20.216], [-4.248, 10.342, 20.197], [-2.091, 4.19, 20.238], [0.118, 7.276, 20.242], [0.116, 0.277, 21.676], [2.331, 3.414, 21.674], [-2.064, 1.855, 21.694], [-4.252, 8.033, 21.653], [-4.257, 3.421, 21.719], [-2.077, 6.49, 21.71], [-6.434, 4.947, 21.671], [0.127, 4.942, 21.671], [-2.064, 4.2, 23.134], [-4.261, 10.36, 23.216], [-6.437, 7.271, 23.127], [0.098, 7.262, 23.096], [2.31, 5.699, 23.186], [0.134, 2.61, 23.073], [-2.103, 8.824, 23.122], [-4.261, 5.75, 23.165]]}, "structure_relaxed_in_r2scan": {"lattice_angstrom": [[4.37, 6.18, 0.0], [-8.74, 6.18, 0.0], [-3.501, -1.574, 39.639]], "species": ["Pt", "Pt", "Pt", "Pt", "Pt", "Pt", "Pt", "Pt", "Al", "Al", "Al", "Cu", "Pt", "Pt", "Pt", "Pt", "Cu", "Pt", "Pt", "Pt", "Pt", "Al", "Sb", "Pt", "Sb", "Al", "Pt", "Al", "Sb", "Pt", "Sb", "Pt", "Pt", "Pt", "Al", "Pt", "Sb", "Al", "Pt", "Al", "Sb", "Sb", "Al", "Al", "Al", "Sb", "Sb", "Sb", "Al", "Al", "Al", "Sb", "Sb", "Sb", "Al", "Al", "Al", "Sb", "Sb", "Sb", "Al", "Al", "Al", "Sb", "Sb", "Sb", "Al", "Al", "Al", "Sb", "Sb", "Sb", "Al", "Al", "Al", "Sb", "Sb", "Sb", "Sb", "Sb", "Al", "Al", "Sb", "Al", "Pt", "Pt", "Sb", "Cu", "Sb", "Pt", "Sb", "Sb", "Al", "Pt", "Al", "Pt", "Pt", "Cu", "Al", "Al", "Pt", "Sb", "Sb", "Sb", "Al", "Pt", "Pt", "Pt", "Pt", "Pt", "Al", "Pt", "Pt", "Pt", "Pt", "Al", "Al", "Al", "Pt", "Pt", "Pt", "Pt", "Pt", "Cu", "Cu", "Al", "Pt", "Pt", "Pt", "Pt", "Pt", "Pt", "Pt", "Pt", "Pt", "Cu", "Pt", "Cu", "Pt", "Pt", "Pt", "Pt", "Pt", "Pt", "Pt", "Pt", "Pt", "Pt", "Pt", "Pt", "Pt", "Cu", "Pt", "Cu", "Pt", "Pt", "Pt", "Pt"], "cartesian_positions_angstrom": [[1.43, 3.458, -15.097], [3.586, 6.514, -15.062], [-0.758, 9.636, -15.015], [-2.947, 6.53, -15.034], [-2.962, 11.118, -14.988], [-0.788, 4.929, -15.006], [-5.103, 8.051, -14.995], [1.464, 8.134, -14.921], [-0.698, 2.629, -13.945], [-2.986, 4.294, -13.894], [-5.146, 10.328, -13.796], [-0.709, 7.25, -13.669], [-7.396, 7.222, -13.613], [1.478, 5.83, -13.453], [-2.792, 8.759, -13.413], [-4.973, 5.66, -13.306], [-3.102, 11.153, -12.335], [1.086, 3.36, -12.316], [-1.172, 5.093, -12.251], [-5.181, 8.14, -12.215], [-2.529, 2.356, -12.135], [-3.06, 6.739, -11.923], [-0.795, 9.584, -11.906], [3.182, 4.822, -11.376], [-0.154, 1.06, -11.371], [0.754, 6.505, -11.141], [-5.661, 5.679, -10.511], [-6.368, 8.732, -10.15], [-1.597, 3.608, -9.976], [0.909, 4.492, -9.785], [-3.54, 10.442, -9.727], [-1.468, 6.287, -9.624], [-4.02, 7.785, -9.608], [0.35, 8.713, -9.545], [-3.715, 5.25, -9.059], [0.24, 1.932, -8.693], [-1.854, 8.304, -8.01], [0.348, 5.781, -7.862], [-5.713, 4.962, -7.754], [-8.308, 5.924, -7.726], [2.158, 7.713, -7.608], [-6.023, 7.622, -7.603], [-2.185, 9.27, -5.463], [-6.555, 9.27, -5.463], [-2.185, 3.09, -5.463], [-4.37, 4.635, -5.463], [-4.37, 10.816, -5.463], [0.0, 4.635, -5.463], [-4.37, 6.18, -3.278], [-4.37, 12.361, -3.278], [0.0, 6.18, -3.278], [-2.185, 7.725, -3.278], [-6.555, 7.725, -3.278], [2.185, 7.725, -3.278], [-2.185, 9.27, -1.092], [-6.555, 9.27, -1.092], [-2.185, 3.09, -1.092], [-4.37, 4.635, -1.092], [-4.37, 10.816, -1.092], [0.0, 4.635, -1.092], [-4.37, 6.18, 1.092], [-8.74, 6.18, 1.092], [0.0, 6.18, 1.092], [-2.185, 7.725, 1.092], [-6.555, 7.725, 1.092], [2.185, 7.725, 1.092], [-2.185, 9.27, 3.278], [-6.555, 9.27, 3.278], [-2.185, 3.09, 3.278], [-4.37, 4.635, 3.278], [-4.37, 10.816, 3.278], [0.0, 4.635, 3.278], [-4.37, 6.18, 5.463], [-8.74, 6.18, 5.463], [0.0, 6.18, 5.463], [-2.185, 7.725, 5.463], [-6.555, 7.725, 5.463], [2.185, 7.725, 5.463], [-4.355, 4.427, 7.524], [-4.16, 10.88, 7.626], [-1.877, 3.126, 7.711], [-6.497, 9.374, 7.658], [0.143, 4.883, 7.751], [-2.154, 8.988, 7.797], [-4.446, 8.502, 8.92], [-0.536, 2.742, 9.891], [-5.102, 6.062, 9.765], [-6.886, 8.06, 9.789], [4.055, 6.307, 9.92], [1.504, 4.62, 10.1], [-2.193, 7.371, 10.163], [-3.074, 2.867, 10.305], [-5.14, 9.761, 10.944], [0.241, 6.899, 11.49], [-0.949, 4.642, 11.651], [-3.502, 5.148, 11.684], [-2.956, 9.119, 11.953], [1.228, 2.913, 12.057], [2.072, 5.479, 12.282], [-0.481, 9.178, 12.475], [-5.222, 9.898, 13.423], [-4.08, 7.294, 13.522], [-7.434, 5.395, 13.452], [-0.8, 2.207, 13.823], [-0.212, 6.539, 13.882], [-1.925, 4.611, 13.979], [-4.778, 4.778, 14.212], [-6.985, 7.982, 14.319], [-1.764, 8.478, 14.512], [2.265, 5.938, 14.562], [2.247, 3.696, 15.888], [0.015, 5.146, 15.902], [-4.564, 8.246, 15.92], [-8.364, 6.213, 15.92], [-2.133, 1.893, 16.06], [-2.148, 6.507, 16.079], [-4.174, 3.238, 16.108], [-6.485, 4.721, 16.107], [-4.369, 5.71, 16.986], [-2.041, 8.746, 17.289], [0.257, 2.623, 17.115], [-2.088, 4.241, 17.247], [2.317, 5.685, 17.371], [0.141, 7.232, 17.504], [-4.256, 10.311, 17.442], [-6.45, 7.269, 17.423], [-4.288, 7.947, 18.712], [-6.433, 4.988, 18.709], [2.301, 3.351, 18.708], [-4.242, 3.446, 18.751], [0.102, 4.869, 18.787], [-2.02, 1.922, 18.811], [-2.1, 6.443, 18.775], [0.126, 0.352, 18.727], [2.3, 5.724, 20.215], [-4.277, 5.712, 20.214], [-2.061, 8.8, 20.19], [0.122, 2.618, 20.222], [-6.454, 7.263, 20.212], [-4.256, 10.339, 20.182], [-2.102, 4.191, 20.255], [0.114, 7.269, 20.231], [0.109, 0.275, 21.673], [2.321, 3.404, 21.664], [-2.072, 1.851, 21.68], [-4.255, 8.038, 21.633], [-4.261, 3.418, 21.726], [-2.082, 6.494, 21.708], [-6.444, 4.944, 21.652], [0.122, 4.939, 21.65], [-2.065, 4.197, 23.147], [-4.256, 10.343, 23.169], [-6.44, 7.27, 23.126], [0.109, 7.245, 23.058], [2.315, 5.686, 23.142], [0.13, 2.611, 23.076], [-2.096, 8.812, 23.103], [-4.257, 5.751, 23.158]]}}], "notes_on_the_results": {"notes": ["in its cell the two crystals have mixed, so the interface isn't abrupt: the barrier there is that of the mixed layer found, and not of the contact's own crystal and face, and the interface energy includes the heat of that reaction, as far as this thin cell and short search let it go", "the search could add or remove atoms at the chemical potentials given, as if from a reservoir, and the interface energy includes what that gained; had the two crystals been their only source, with pure elements left over, the same cells would give −2.27 J/m², or less if those elements reacted in turn"]}, "run_times": ["structure search with the learned potential PET-MAD (158 atoms): 991 s on 16 vCPUs (AMD EPYC).", "r²SCAN relaxation in our DFT code (158 atoms): 632 s on 16 vCPUs (Intel Xeon).", "r²SCAN single point in our DFT code (158 atoms): 651 s on 60 vCPUs (AMD EPYC)."]}